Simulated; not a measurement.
{"formula": "Cs3Sr2NpSe6", "space_group": "C2/m", "property": "electric field gradients and quadrupole couplings", "method": {"name": "r²SCAN+rVV10", "program": "dft", "known_error": "In our tests on 74 crystals, none a known magnet or with a U, 83 quadrupole couplings lay typically 10% from the measured ones, but small ones can be far off, and in four salts with nearly degenerate d orbitals Fe's Mössbauer splittings were mostly 1.6 to 3 times too large."}, "notes": ["The gradients are for atoms at rest. Vzz is the tensor's principal value of largest size. A coupling is the size of eQVzz/h, for the isotope's tabulated quadrupole moment Q (Stone, IAEA, INDC(NDS)-0833, 2021). A site's number counts its element's sites in the structure's order.", "Spin–orbit coupling is left out, which can move the gradients at and beside Np. In our tests it moved some heavy elements' by next to nothing, and Bi's in Bi₂Se₃ by over half.", "The gradients are those of the magnetic state, whose order, uneven filling of the orbitals or slight distortion can give a site a gradient or an asymmetry that the structure's symmetry forbids. Where it makes a site's atoms differ, the largest is given. An NQR line leaves out the hyperfine field of that order, which would split it.", "The remaining notes are on the crystal's structure and ground state.", "A partly filled 5f shell has several states in r²SCAN, and a calculation can end in one that is up to 0.1 eV per atom above the lowest, with another gap and another ranking of the magnetic orders.", "The ground state's moments on neptunium are the spins alone, without the orbital moments that spin–orbit coupling brings. The real moments on neptunium, and their order, may be quite different, or they may vanish.", "r²SCAN puts the filled 5f levels of neptunium too high and the empty ones too low, so the real gap may be much wider than r²SCAN's.", "With spin–orbit coupling a gap in r²SCAN+rVV10 is usually too narrow, so it needn't be nearer the real one than the gap without.", "r²SCAN+rVV10 can choose the wrong magnetic order, or give one to a crystal that really has none."], "caution": "The crystal's structure or ground state is in some doubt; see the notes after the results.", "structure": {"cell": {"a": 7.628, "b": 13.169, "c": 8.674, "beta": 106.89}, "sites": [["Cs", "2a", 0, 0, 0], ["Cs", "4g", 0, 0.3231, 0], ["Sr", "4h", 0, 0.1655, 0.5], ["Np", "2d", 0, 0.5, 0.5], ["Se", "4i", 0.2663, 0, 0.6964], ["Se", "8j", 0.2137, 0.3496, 0.6907]], "relaxed_in": "r²SCAN+rVV10", "starting_structure": "a calculated one from the Alexandria database"}, "values": {"sites": {"Cs1": {"Vzz_1e21_V_per_m2": -13.6, "asymmetry": 0.04, "Vzz_axis": "at 36° to its shortest bond (to Se)", "isotope": "133Cs", "quadrupole_coupling_size_MHz": 1.13, "highest_NQR_line_MHz": 0.242}, "Cs2": {"Vzz_1e21_V_per_m2": -12.0, "asymmetry": 0.08, "Vzz_axis": "at 36° to its shortest bond (to Se)", "isotope": "133Cs", "quadrupole_coupling_size_MHz": 0.995, "highest_NQR_line_MHz": 0.213}, "Sr": {"Vzz_1e21_V_per_m2": 2.37, "asymmetry": 0.24, "isotope": "87Sr", "quadrupole_coupling_size_MHz": 17.5, "highest_NQR_line_MHz": 2.9}, "Np": {"Vzz_1e21_V_per_m2": null}, "Se1": {"Vzz_1e21_V_per_m2": 5.77, "asymmetry": 0.06}, "Se2": {"Vzz_1e21_V_per_m2": 5.99, "asymmetry": 0.12}}}, "ground_state": {"method": "r²SCAN+rVV10", "program": "dft", "energy_above_hull_meV_per_atom": 37, "magnetic_order": "antiferromagnetic"}, "notes_on_the_results": {"notes": ["In 10²¹ V/m², Vzz comes out as +6.55 (asymmetry 0.35) at Np. That isn't given as a value, since the f shell may be partly filled, and this calculation can't be relied on for which of its orbitals are filled.", "The remaining notes are on the crystal's structure and ground state.", "The ground state's band edges weren't searched for again with spin–orbit coupling, so its gap with that may be too wide."]}, "run_times": {"this_property": ["r²SCAN+rVV10 single point with electric field gradients (24 atoms, 60 k-points, spin-polarised): 70 s on 16 vCPUs (AMD EPYC)."]}}